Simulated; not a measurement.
{"formula": "MoSe2", "space_group": "R3m", "property": "lattice thermal conductivity", "of": {"temperature_K": 300}, "method": {"name": "the phonons' Boltzmann equation with three-phonon, four-phonon and isotope scattering, and wave-like tunnelling between branches, on forces from r²SCAN+rVV10", "program": "The DFT code, phono3py 4.13 and FourPhonon 1.3, with our own scripts for the force constants", "known_error": "In our test of r²SCAN+rVV10 near 300 K on 14 crystals of layers or chains, and none of molecules, it was typically a factor of 1.4 from the measured value, and mostly too high."}, "notes": ["The conductivity is a mean over directions, for the perfect lattice as it is at 0 K, whether or not that survives to this temperature.", "The force constants were fitted to the forces in 128 randomly displaced supercells, with Born charges found by perturbation theory with r²SCAN.", "Across weak bonds the value is the least sure: in three layered crystals, other random supercells moved it by 11 to 24%, and the ratio of the best direction to the worst by up to 37%.", "The strongest bonds set the cubic forces' share, which says little of a loosely held atom.", "The carriers' medians are weighted by the heat that each mode carries, and that of the free path needn't be the product of the other two. These medians follow whichever modes still carry the heat, so more scattering can raise them.", "The carriers' speed along a direction is only its part that way, and the figures that name no direction are of the mean.", "Branches are counted from the lowest at each wavevector.", "The phonons' mesh has 4,761 wavevectors, and a listed mode's share of the heat is that of all its equivalent wavevectors together. The modes nearest Γ also stand for the longer waves that the mesh misses, so their shares, and those of the lowest frequencies, depend on the mesh.", "The grains' walls are taken to scatter every phonon.", "Wavevectors q are in the reciprocal axes of the conventional cell."], "caution": "The crystal's structure or ground state is in some doubt; see the notes after the results.", "structure": {"cell": {"a": 3.308, "c": 19.604}, "sites": [["Mo", "3a", 0, 0, 0], ["Se", "3a", 0, 0, 0.2489], ["Se", "3a", 0, 0, 0.4178]], "relaxed_in": "r²SCAN+rVV10", "starting_structure": "a calculated one from the Open Quantum Materials Database"}, "values": {"conductivity_W_per_m_K": 34, "conductivity_by_axis_W_per_m_K": {"a": 50, "b": 50, "c": 2.5}, "isotopically_pure_conductivity_W_per_m_K": 37, "conductivity_in_100_nm_grains_W_per_m_K": 14, "lattice_thermal_diffusivity_mm2_per_s": 18, "isochoric_heat_capacity_MJ_per_m3_K": 1.84, "heat_carriers": {"median_free_path_nm": 120, "median_speed_km_per_s": 3.0, "median_lifetime_ps": 31, "percent_of_heat_capacity_that_carries_half_the_heat": 2.9}, "heat_carriers_along_the_best_direction": {"median_speed_km_per_s": 2.6, "median_lifetime_ps": 30, "percent_of_heat_capacity_that_carries_half_the_heat": 1.8}, "heat_carriers_along_the_worst_direction": {"median_speed_km_per_s": 1.3, "median_lifetime_ps": 110, "percent_of_heat_capacity_that_carries_half_the_heat": 0.15}, "frequency_below_which_heat_is_carried_cm-1": {"50%": 63, "90%": 126}, "percent_of_heat_by_frequency_cm-1": {"0 to 20": 5, "20 to 40": 22, "40 to 60": 21, "60 to 80": 15, "80 to 100": 12, "100 to 120": 12, "120 to 140": 8, "140 to 160": 2, "over 160": 3}, "percent_of_heat_by_branch": {"1": 27, "2": 30, "3": 41, "4": 1, "5": 1, "6": 1, "7 to 9": 1}, "modes_that_carry_the_most_heat": [{"branch": 3, "at": "q = (1/23, 0, 0)", "equivalent_wavevectors": 6, "frequency_cm-1": 27, "speed_km_per_s": 5.2, "lifetime_ps": 340, "percent_of_heat": 4.7}, {"branch": 3, "at": "q = (0, 1/23, 1/3)", "equivalent_wavevectors": 6, "frequency_cm-1": 28, "speed_km_per_s": 4.8, "lifetime_ps": 310, "percent_of_heat": 3.6}, {"branch": 3, "at": "q = (1/23, 0, 1/3)", "equivalent_wavevectors": 6, "frequency_cm-1": 29, "speed_km_per_s": 4.9, "lifetime_ps": 190, "percent_of_heat": 2.2}, {"branch": 3, "at": "q = (1/23, 1/23, 1/3)", "equivalent_wavevectors": 12, "frequency_cm-1": 46, "speed_km_per_s": 4.9, "lifetime_ps": 120, "percent_of_heat": 2.2}, {"branch": 3, "at": "q = (1/23, 1/23, 0)", "equivalent_wavevectors": 6, "frequency_cm-1": 45, "speed_km_per_s": 5.0, "lifetime_ps": 150, "percent_of_heat": 1.5}, {"branch": 2, "at": "q = (1/23, 0, 0)", "equivalent_wavevectors": 6, "frequency_cm-1": 16, "speed_km_per_s": 3.1, "lifetime_ps": 280, "percent_of_heat": 1.4}, {"branch": 3, "at": "q = (1/23, 1/23, 2/3)", "equivalent_wavevectors": 12, "frequency_cm-1": 48, "speed_km_per_s": 4.6, "lifetime_ps": 76, "percent_of_heat": 1.1}, {"branch": 2, "at": "q = (1/23, 0, 1/3)", "equivalent_wavevectors": 6, "frequency_cm-1": 17, "speed_km_per_s": 2.8, "lifetime_ps": 240, "percent_of_heat": 0.9}], "heat_capacity_weighted_anharmonic_linewidth_percent_of_frequency": 0.31, "cubic_forces_at_classical_thermal_displacements_percent_of_harmonic": 12, "four_phonon_percent_of_heat_carrying_phonons_scattering": 2, "tunnelling_percent_of_conductivity": 0}, "measured": ["Measured on MoSe2 (P63/mmc): thermal conductivity 2.5 W/(m K) (along c, 295 K, time-domain thermoreflectance).", "Measured on MoSe2 (P63/mmc): thermal conductivity 35 W/(m K) (in the basal plane, 295 K, time-domain thermoreflectance).", "Measured on MoSe2 (P63/mmc): thermal conductivity 30 W/(m K) (in the basal plane, 295 K, frequency-domain magneto-optical Kerr effect)."], "ground_state": {"method": "r²SCAN+rVV10", "program": "dft", "energy_above_hull_meV_per_atom": 0, "magnetic_order": "none"}, "notes_on_the_results": {"notes": ["The conductivity would be 3% higher without four-phonon scattering, and 19% lower in the relaxation-time approximation.", "Our own correction for the longest sound waves, which phono3py's mesh samples poorly, gives 6% of the conductivity.", "A separate calculation of its harmonic spectrum, by frozen waves, found no imaginary mode at its own wavevectors.", "The remaining notes are on the crystal's structure and ground state.", "At its size, the gap in r²SCAN+rVV10 is typically 20 to 40% too narrow, by our tests, and can be under half the real one."]}, "run_times": {"this_property": ["Drawing of randomly displaced supercells: 1 s on 4 vCPUs (AMD EPYC).", "r²SCAN+rVV10 single point, 48 runs: from 11 s (24 atoms, 18 k-points) to 1.7 min (30 atoms, 24 k-points) on 16 vCPUs, summing to 23 min.", "r²SCAN+rVV10 single point, 84 runs: from 33 s (18 atoms, 18 k-points) to 3.0 min (27 atoms, 12 k-points) on 4 vCPUs, summing to 1.9 h.", "r²SCAN DFPT permittivity and Born charges with their ground state (3 atoms, 256 k-points, 256-point k-mesh for the field's response in a reduced basis): 84 s on 4 vCPUs (AMD EPYC).", "phono3py and FourPhonon, phonon Boltzmann transport with three-phonon scattering and randomly sampled four-phonon processes, after a fit of force constants to given forces (3 atoms, 4,761 three-phonon q-points): 4.1 min on 16 vCPUs (AMD EPYC).", "Together these used 15 vCPU-hours."]}}